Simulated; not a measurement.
{"formula": "Au2Zn", "space_group": "I4/mmm", "property": "optical response and colour of a metal", "method": {"name": "r²SCAN", "program": "dft", "known_error": "In our tests on 21 metals, its reflectance near 633 nm missed the measured one by 4 percentage points in the median, but by 19 to 28 in copper, TiN and AuAl₂, and in an earlier test by 38 in VN."}, "notes": ["The spectrum is that of independent particles, without local fields or spin–orbit coupling. The free electrons' damping isn't calculated, but taken as 0.1 eV. The transitions between bands are smeared by 0.1 eV, and their lifetimes, which would smooth peaks and dips, are left out.", "A reflectance is a flat surface's at normal incidence, and the colour is that of its mirror reflection in daylight. They and ε are means over polarisations. The film is free-standing and has that mean ε, and the sunlight is AM1.5G. The sphere is far smaller than the wavelength, and a value for a range is a mean over photon energy.", "r²SCAN puts the filled d bands of Au too high, so any transitions from them begin too low, in a true metal by some tenths of an eV.", "The lowest plasmon is taken as the first energy at which ε₁ rises through zero with an ε₂ under 2, or under 5 if that zero is sharp."], "values": {"unscreened_plasma_energy_of_free_electrons_eV": 8.71, "polarisation_of_plasmon_and_onset": "none, as they are those of the mean ε", "lowest_plasmon_eV": null, "interband_onset_eV": null, "reflectance_percent": {"450 nm": 63, "550 nm": 78, "633 nm": 85, "650 nm": 86}, "permittivity_at_633_nm": {"ε1": -17, "ε2": 6.6}, "interband_ε2": {"0.5 eV": 57, "0.75 eV": 45, "1 eV": 29, "1.25 eV": 11, "1.5 eV": 5.5, "2 eV": 5.8, "3 eV": 5.6, "5 eV": 4.4}, "plasmonic_quality_−ε1/ε2_at_633_nm": 2.5, "colour_CIELAB": {"L*": 91, "a*": -1, "b*": 12, "C*": 12}, "sunlight_absorbed_by_an_opaque_piece_percent": 16, "daylight_through_a_10_nm_film_percent": 40, "width_of_hyperbolic_range_eV": 0.0, "absorption_of_a_small_sphere_in_water_um2_per_um3": {"400 to 700 nm": 26, "700 to 1350 nm": 0.97}, "mean_interband_ε2_from_800_to_2500_nm": 28}, "structure": {"cell": {"a": 3.013, "c": 10.744}, "sites": [["Au", "4e", 0, 0, 0.3458], ["Zn", "2a", 0, 0, 0]], "relaxed_in": "r²SCAN", "starting_structure": "a calculated one from the Alexandria database"}, "ground_state": {"method": "r²SCAN", "program": "dft", "energy_above_hull_meV_per_atom": 7, "magnetic_order": "none"}, "notes_on_the_results": {"notes": ["The free electrons' plasma energy is 8.71 eV (8.7 across c and 8.8 along c). The mean ε₁ first rises through zero at 5.58 eV, but with an ε₂ of 4.2 that is too damped to count as a plasmon. With such a loss a zero counts only if its width is under a fifth of its energy, and this one's width is more than that energy. The mean ε has no plasmon up to 22 eV.", "Up to 8 eV, the mean ε₂ of the transitions between bands has a local peak of 6.6 at 3.6 eV. It is already over 1 at 0.3 eV, the lowest energy that is looked at, so no onset is given.", "At 633 nm, depending on the polarisation, it reflects 85% across c and 83% along c, a contrast of 2 points.", "The absorption of a small sphere of it in water has no strong, clear peak between 0.5 and 5 eV, but rises to 87 μm² per μm³ by 5 eV. The sphere's plasmon needs ε₁ near −3.5 and a small ε₂.", "From 5.47 eV to 5.87 eV, ε₁ is negative for one polarisation and positive for another, and that is the widest of several such stretches. But to count as hyperbolic it has to be larger in size than ε₂ in both, and no such range is 0.05 eV wide. Within that stretch it comes nearest at 5.63 eV, where ε is 0.24 + 4.4i across c and −0.22 + 3.9i along c.", "The remaining notes are on the crystal's structure and ground state.", "The crystal's relaxation began in space group Cmcm with 6 atoms in the primitive cell, and ended within 0.03 Å of the higher symmetry of space group I4/mmm."]}, "run_times": {"this_property": ["r²SCAN single point with independent-particle optics (3 atoms, 1,200 k-points, 300-point k-mesh for the optics, 42 bands, k·p interpolation between the k-points): 22 s on 4 vCPUs (Intel Xeon)."]}}